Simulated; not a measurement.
{"formula": "K2FeF4", "space_group": "I4/mmm", "property": "dielectric response", "method": {"name": "r²SCAN+U (U = 2.5 eV on Fe) finite displacements for the vibrations and the Born charges, by forces and Berry phases, and HSE06 perturbation theory for the electronic permittivity, at 0 K, in its magnetic order and averaged over that order's domains", "program": "dft", "known_error": "In our tests of this method on magnetic insulators in which HSE06 gave a value, most of them with a U, the electronic permittivity was typically 5% from the measured one (12 crystals, whose mean errors reached 10%), and the static one typically 7% (15, many measured at room temperature, whose mean errors reached 21%)."}, "notes": ["Perturbation theory here doesn't take r²SCAN with spin, so the electronic permittivity is HSE06's, on the same structure.", "The indices and the reflectance, at normal incidence, hold well below the gap and above the vibrations, and the polarisability is by Clausius and Mossotti's relation. A single permittivity is a mean over directions, and the single index and the reflectance follow from the mean electronic permittivity. The principal indices are listed lowest first, and the birefringence is their spread.", "Tensors have x along a and y in the plane of a and b, and a Born tensor is that of the atom at its site's listed position, with a row for each direction of the field. An element's sites are numbered in the structure's order.", "The listed frequencies are harmonic, at Γ and transverse, with each degenerate set given once. Stability away from Γ wasn't calculated.", "The remaining notes are on the crystal's structure and ground state.", "In our tests on five chlorides and bromides, the gap in r²SCAN with a U was up to 1.5 eV too narrow. We have tested no fluoride, whose gap may be several eV too narrow.", "r²SCAN+U can choose the wrong magnetic order, or give one to a crystal that really has none."], "structure": {"cell": {"a": 4.175, "c": 12.849}, "sites": [["K", "4e", 0, 0, 0.3584], ["Fe", "2a", 0, 0, 0], ["F", "4c", 0, 0.5, 0], ["F", "4e", 0, 0, 0.1565]], "relaxed_in": "r²SCAN+U (U = 2.5 eV on Fe)", "starting_structure": "a calculated one from the Materials Cloud three-dimensional crystals database, as copied in the data set Massive Atomic Diversity"}, "values": {"static_permittivity": 8.26, "electronic_permittivity": 2.04, "ionic_permittivity": 6.22, "refractive_index": 1.43, "principal_refractive_indices": [1.422, 1.433, 1.433], "birefringence": 0.011, "reflectance_below_the_gap": 0.031, "electronic_polarisability_Å3_per_formula_unit": 6.9, "static_permittivity_tensor": [[9.92, 0, 0], [0, 9.92, 0], [0, 0, 4.93]], "electronic_permittivity_tensor": [[2.05, 0, 0], [0, 2.05, 0], [0, 0, 2.02]], "born_charges_e": [{"site": "K", "mean": 1.17, "tensor": [[1.15, 0, 0], [0, 1.15, 0], [0, 0, 1.22]]}, {"site": "Fe", "mean": 2.14, "tensor": [[2.13, 0, 0], [0, 2.13, 0], [0, 0, 2.17]]}, {"site": "F1", "mean": -1.13, "tensor": [[-0.85, 0, 0], [0, -1.72, 0], [0, 0, -0.81]]}, {"site": "F2", "mean": -1.11, "tensor": [[-0.93, 0, 0], [0, -0.93, 0], [0, 0, -1.49]]}], "infrared_active_frequencies_cm-1": [96, 160, 168, 213, 248, 393, 425], "permittivity_that_each_adds": [4.22, 0.0, 0.55, 0.72, 0.14, 0.28, 0.3], "other_optical_frequencies_cm-1": [96, 123, 168, 185, 388], "highest_polar_longitudinal_frequency_cm-1": 484}, "ground_state": {"method": "r²SCAN+U", "program": "dft", "energy_above_hull_meV_per_atom": 0, "magnetic_order": "antiferromagnetic"}, "notes_on_the_results": {"notes": ["Of the 6.22 that the ions add to the mean permittivity, 4.22 comes from the vibration at 96 cm⁻¹ (kinetic energy 49% F and 47% K), 0.72 from that at 213 cm⁻¹ (69% F and 31% Fe) and 0.55 from that at 168 cm⁻¹ (62% K, 22% F and 16% Fe). The polar vibrations' mean frequency, weighted by what each adds and taken over inverse squares, is 111 cm⁻¹.", "The lowest optical vibration's kinetic energy is 49% F and 47% K, and the highest one's 82% F and 18% Fe.", "The structure's symmetry forbids piezoelectricity.", "For comparison, the crystal was relaxed again and calculated wholly in PBEsol, with a U of 3.5 eV on Fe. Its volume there is 0.4% smaller. Its gap on the k-mesh is then 2.87 eV. That gives a mean electronic permittivity of 2.22 and a static one of 10.4, with the lowest vibration at 83 cm⁻¹. That relaxation, and any run in PBEsol with phonons or Berry phases, count in this record's times, but not in its values."]}, "run_times": {"this_property": ["r²SCAN+U finite-difference Γ-point phonons with their ground state (14 atoms, 48 k-points, spin-polarised): 94 s on 16 vCPUs (AMD EPYC).", "r²SCAN+U single point with Berry-phase polarisation, 8 runs (14 atoms, 4×4×4 k-mesh, spin-polarised): 14 to 29 s each on 4 vCPUs (AMD EPYC), summing to 3.3 min.", "r²SCAN+U single point with Berry-phase polarisation, 3 runs (14 atoms, 4×4×4 k-mesh, spin-polarised): 14 to 25 s each on 16 vCPUs (AMD EPYC), summing to 63 s.", "HSE06 single point (14 atoms, 16 k-points, spin-polarised): 71 s on 16 vCPUs (AMD EPYC).", "HSE06 DFPT permittivity and Born charges with their ground state (14 atoms, 16 k-points, further k-points of its own for the field's response, spin-polarised): 95 s on 16 vCPUs (AMD EPYC).", "PBEsol+U single point, 5 runs (14 atoms, spin-polarised): from 6 s (36 k-points, light settings) to 20 s (200 k-points) on 4 vCPUs (AMD EPYC), summing to 56 s.", "PBEsol+U search for the lowest filling of the orbitals, 2 runs (14 atoms, 3×3×3 k-mesh, spin-polarised, light settings): 4 to 18 s each on 4 vCPUs (AMD EPYC).", "PBEsol+U relaxation (14 atoms, 48 k-points, spin-polarised, 5 steps): 16 s on 4 vCPUs (AMD EPYC).", "PBEsol+U single point with band energies (14 atoms, 200 k-points, bands at 59 k-points, spin-polarised): 15 s on 16 vCPUs (Intel Xeon).", "PBEsol+U single point with band energies (14 atoms, 200 k-points, bands at 11 k-points, spin-polarised): 21 s on 4 vCPUs (AMD EPYC).", "PBEsol+U DFPT Γ-point phonons, permittivity and Born charges with their ground state (14 atoms, 96 k-points, spin-polarised): 5.0 min on 16 vCPUs (AMD EPYC).", "Together these used 3.2 vCPU-hours."]}}